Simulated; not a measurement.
{"formula": "SrMgZn2", "space_group": "P6_3/mmc", "property": "Bader charges", "method": {"name": "r²SCAN, with Bader's analysis of the density", "program": "our DFT code", "known_error": "In our tests on over 100 crystals, our DFT code's and VASP's mean charges of an element differed by 0.01 e in the median, and by about 0.3 e at most, in perchlorates, where our DFT code's match a calculation with all the electrons."}, "notes": ["A Bader charge is not an oxidation state: in a salt it's usually smaller, and in an alloy it also counts how the atoms share the space.", "Our own script averages the atoms' charges, and gives any maximum of the density on a bond between two like atoms of a non-metal or metalloid to those atoms.", "Electrons between the atoms, as in an electride, count as an atom's unless the density has a maximum there."], "structure": {"cell": {"a": 4.593, "c": 11.071}, "sites": [["Sr", "2c", "1/3", "2/3", 0.25], ["Mg", "2a", 0, 0, 0], ["Zn", "4f", "1/3", "2/3", 0.5451]], "relaxed_in": "r²SCAN", "starting_structure": "a calculated one from the Alexandria database"}, "values": {"mean_charges_e": {"Sr": 1.35, "Mg": 1.34, "Zn": -1.35}, "mean_basin_volumes_Å3": {"Sr": 23.2, "Mg": 10.1, "Zn": 33.9}}, "ground_state": {"method": "r²SCAN", "program": "our DFT code", "energy_above_hull_meV_per_atom": 30, "magnetic_order": "none"}, "notes_on_the_results": {"notes": ["The remaining notes are on the crystal's structure and ground state.", "Another structure of this formula, one from Alexandria in space group Pnma, lies 15 meV per atom below the crystal."]}, "run_times": {"this_property": ["Our DFT code, r²SCAN single point with Bader charges (8 atoms, 605 k-points): 26 s on 4 vCPUs (Intel Xeon)."]}}